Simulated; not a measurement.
{"formula": "LaAuZn2In", "space_group": "I-4m2", "property": "Mössbauer parameters", "of": {"nucleus": "197Au"}, "method": {"name": "r²SCAN", "program": "dft", "known_error": "Those of linear gold(I) were 11 to 38% too small, and those of square-planar gold(III) up to 1.9 mm/s off, most of all where the measured one is near zero."}, "notes": ["Spin–orbit coupling is left out, which can move the gradients at and beside Au and In. In our tests it moved some heavy elements' by next to nothing, and Bi's in Bi₂Se₃ by over half.", "The line was fitted to shifts from −1.47 to +2.45 mm/s, so one outside that range may be further off."], "structure": {"cell": {"a": 4.401, "c": 11.053}, "sites": [["La", "2a", 0, 0, 0], ["Au", "2c", 0, 0.5, 0.25], ["Zn", "4e", 0, 0, 0.3896], ["In", "2d", 0, 0.5, 0.75]], "relaxed_in": "r²SCAN", "starting_structure": "a calculated one from the Open Quantum Materials Database"}, "values": {"sites": {"Au": {"isomer_shift_mm_per_s": null, "quadrupole_splitting_mm_per_s": -1.01, "Vzz_1e21_V_per_m2": -9.49, "asymmetry": 0, "Vzz_axis": "along c"}}}, "ground_state": {"method": "r²SCAN", "program": "dft", "energy_above_hull_meV_per_atom": 50, "magnetic_order": "none"}, "notes_on_the_results": {"notes": ["The parameters are for atoms at rest. Velocities are for the γ ray of 77.3 keV. The splitting has the sign of eQVzz, for the ground level's tabulated quadrupole moment Q of +547 mb (Stone, IAEA, INDC(NDS)-0833, 2021).", "At Au the isomer shift comes out as +3.21 mm/s.", "By Löwdin's projections in the DFT code, Au's d orbitals hold 9.68 electrons, and dxy + dx²−y² − (dxz + dyz)/2 − dz² is 0.00, with z along the axis of Vzz. These counts move charge from anions to cations, so they compare only between sites with like neighbours, and to about 0.03 electron. A positive imbalance makes Vzz more positive, but uneven p orbitals, which aren't counted, often outweigh it.", "The isomer shift is against a source in Pt, from the density at the nucleus by a straight line that is fitted to the measured shifts of 12 sites. It misses those by nearly a fifth of their range, so the shift isn't given as a value."]}, "run_times": {"this_property": ["r²SCAN single point with electric field gradients (5 atoms, 4,000 k-points): 2.1 min on 4 vCPUs (Intel Xeon).", "r²SCAN single point with electric field gradients on a coarser k-mesh as a check (5 atoms, 1,600 k-points): 38 s on 4 vCPUs (Intel Xeon).", "r²SCAN single point (5 atoms, 864 k-points): 24 s on 4 vCPUs (AMD EPYC).", "Together these used 13 vCPU-minutes."]}}